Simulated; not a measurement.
{"formula": "SrAs2O6", "space_group": "P6_3/mcm", "property": "dielectric response", "method": {"name": "r²SCAN perturbation theory, at 0 K", "program": "dft", "known_error": "In our tests against measurements, in r²SCAN, electronic permittivities of main-group and closed-shell compounds were typically 4% too high (65 crystals), and static ones under 20 were 4% off (85, mostly measured at room temperature)."}, "notes": ["The indices and the reflectance, at normal incidence, hold well below the gap and above the vibrations, and the polarisability is by Clausius and Mossotti's relation. A single permittivity is a mean over directions, and the single index and the reflectance follow from the mean electronic permittivity. The principal indices are listed lowest first, and the birefringence is their spread.", "Tensors have x along a and y in the plane of a and b, and a Born tensor is that of the atom at its site's listed position, with a row for each direction of the field.", "The listed frequencies are harmonic, at Γ and transverse, with each degenerate set given once. Stability away from Γ wasn't calculated.", "The remaining notes are on the crystal's structure and ground state.", "The gap in r²SCAN is typically 20 to 30% too narrow, by our tests."], "values": {"static_permittivity": 9.1, "electronic_permittivity": 3.26, "ionic_permittivity": 5.84, "refractive_index": 1.81, "principal_refractive_indices": [1.706, 1.854, 1.854], "birefringence": 0.149, "reflectance_below_the_gap": 0.083, "electronic_polarisability_Å3_per_formula_unit": 11.5, "static_permittivity_tensor": [[10.2, 0, 0], [0, 10.2, 0], [0, 0, 6.82]], "electronic_permittivity_tensor": [[3.44, 0, 0], [0, 3.44, 0], [0, 0, 2.91]], "born_charges_e": [{"site": "Sr", "mean": 2.64, "tensor": [[2.3, 0, 0], [0, 2.3, 0], [0, 0, 3.33]]}, {"site": "As", "mean": 4.18, "tensor": [[4.88, 0, 0], [0, 4.88, 0], [0, 0, 2.77]]}, {"site": "O", "mean": -1.83, "tensor": [[-1.59, 0, 0.31], [0, -2.43, 0], [0.39, 0, -1.48]]}], "infrared_active_frequencies_cm-1": [139, 168, 332, 357, 533, 597, 670], "permittivity_that_each_adds": [1.12, 0.94, 0.04, 2.04, 1.37, 0.0, 0.33], "other_optical_frequencies_cm-1": [66, 118, 122, 208, 212, 214, 252, 259, 330, 352, 355, 362, 408, 410, 502, 509, 522, 596, 643, 645, 697, 698, 746, 748, 753, 755, 779], "highest_polar_longitudinal_frequency_cm-1": 780}, "structure": {"cell": {"a": 4.868, "c": 10.926}, "sites": [["Sr", "2a", 0, 0, 0.25], ["As", "4d", "1/3", "2/3", 0], ["O", "12k", 0.3826, 0, 0.0949]], "relaxed_in": "r²SCAN", "starting_structure": "a calculated one from the Materials Project"}, "ground_state": {"method": "r²SCAN", "program": "dft", "energy_above_hull_meV_per_atom": 0, "magnetic_order": "none"}, "notes_on_the_results": {"notes": ["Of the 5.84 that the ions add to the mean permittivity, 2.04 comes from the vibration at 357 cm⁻¹ (kinetic energy 76% O and 24% As), 1.37 from that at 533 cm⁻¹ (85% O and 15% As) and 1.12 from that at 139 cm⁻¹ (73% Sr, 16% As and 11% O). The polar vibrations' mean frequency, weighted by what each adds and taken over inverse squares, is 227 cm⁻¹.", "The lowest optical vibration's kinetic energy is 60% As and 40% O, and the highest one's 67% O and 33% As.", "The structure's symmetry forbids piezoelectricity."]}, "run_times": {"this_property": ["r²SCAN DFPT Γ-point phonons, permittivity and Born charges with their ground state (18 atoms, 75 k-points, further k-points of its own for the field's response): 24 s on 16 vCPUs (Intel Xeon)."]}}